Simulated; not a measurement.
{"material": "amorphous Si₅₂Al₄₈ oxynitride with 16% N", "family": "silicate glasses and oxynitrides", "design": {"base": "Si", "second": "Al", "second_percent": 48, "third": null, "third_percent": 0, "fourth": null, "fourth_percent": 0, "nitrogen": 16}, "nominal_atomic_percent": {"Al": 18.25, "N": 9.92, "O": 52.06, "Si": 19.77}, "method": "One cell of this glass, which learned potentials quenched from the melt and DFT then relaxed. One cell's values scatter about the glass's. Springs kept the hot anions from pairing. So fast a quench leaves more disorder than a real glass has, and the composition may really crystallise or unmix. VASP then calculated the cells in r²SCAN+rVV10 at one k-point, without spin. A cell counts as relaxed if no force is over 0.15 eV/Å. A learned potential proposes how the ions follow a strain or a field, and directions in which it slides are pinned. That can leave one cell's modulus a fifth too high. The moduli are Voigt's averages, an upper bound. Neighbours are counted within 1.32 times the cation's usual distance to its three nearest anions, and their means are over the cations. The mean bond length averages each kind of bond's median. The formation energy is from the elements' crystals and molecules, whose runs had their own cutoff and k-meshes, with no correction. The electrons' responses are plain r²SCAN's. The spectrum is of independent electrons on a finer mesh, with the empty bands raised by HSE06's shift. Tauc's line is fitted where α is 30,000 to 200,000 per cm, and no gap is given where it ends well below the cells' lowest transitions. The index is at 633 nm, from ε∞ in a finite field, with that spectrum's dispersion.", "check_against_measurements": {"summary": "Against measurements on dense films and bulk glasses of oxides and oxynitrides, this method's mean error, and its root-mean-square error in a change, were: density 1% low and 5% (45 cases); Young's modulus 18% low and 21% (29 cases); index 1% high and 3% (34 cases); dielectric constant κ 3% low and 37% (76 cases); Tauc gap 13% low and 23% (31 cases, and 1 with no value). Over amorphous materials of all sorts, they were 1% high and 2% for 50 bond lengths, and 1% high and 13% for 53 coordination numbers. No formation energy or thermal conductivity was compared.", "properties": {"density": {"bar": "met", "least_change_taken_as_resolved": "12%"}, "Young's modulus": {"bar": "missed, with an error in a change of 21% (23% among films), against a bar of 11% and 64% for predicting no change", "least_change_taken_as_resolved": "26%"}, "refractive index": {"bar": "missed, with an error in a change of 4.1% among films, against a bar of 3.5% and 19% for predicting no change", "least_change_taken_as_resolved": "7%"}, "dielectric constant κ": {"bar": "missed, with an error in a change of 37% (45% among films), against a bar of 15% and 90% for predicting no change", "least_change_taken_as_resolved": "45%"}, "Tauc gap": {"bar": "missed, with an error in a change of 23%, against a bar of 9% and 39% for predicting no change", "least_change_taken_as_resolved": "26%"}, "mean bond length": {"bar": "missed, with an error in a change of 2.7% among films, against a bar of 2% and 22% for predicting no change", "least_change_taken_as_resolved": "4%"}, "mean coordination number": {"bar": "missed, with an error in a change of 13% (15% among films), against a bar of 10% and 69% for predicting no change", "least_change_taken_as_resolved": "17%"}}}, "atoms_in_the_cell": {"Al": 18, "N": 10, "O": 52, "Si": 20}, "density_g_per_cm3": 2.792, "youngs_modulus_gpa": 114.134, "mean_coordination": 4.211, "mean_bond_length_angstrom": 1.737, "formation_energy_ev_per_atom": -2.672, "bulk_modulus_gpa": 86.161, "shear_modulus_gpa": 44.611, "failures": [], "structure_from_the_learned_potential": {"cubic_cell_side_angstrom": 10.637, "positions_angstrom": {"Al": [[4.149, 10.066, 9.935], [2.552, 5.713, 5.99], [7.368, 2.712, 5.127], [6.035, 0.94, 8.313], [8.822, 5.099, 10.434], [9.009, 4.009, 7.863], [7.693, 7.348, 5.907], [4.184, 0.502, 6.534], [7.777, 2.529, 0.126], [0.421, 9.201, 1.89], [8.944, 4.027, 2.761], [3.434, 5.425, 2.787], [1.172, 0.334, 4.11], [5.934, 3.438, 2.506], [1.276, 2.992, 3.484], [6.383, 10.384, 5.187], [3.751, 9.188, 2.286], [4.504, 3.702, 7.297]], "N": [[0.563, 2.117, 4.898], [6.081, 2.901, 0.75], [1.865, 4.451, 2.596], [2.017, 9.226, 3.052], [6.092, 9.501, 9.415], [7.696, 7.944, 7.627], [10.342, 7.509, 9.141], [5.065, 4.863, 3.338], [9.956, 5.412, 3.289], [5.92, 10.28, 6.961]], "O": [[2.697, 0.256, 10.476], [7.07, 8.741, 4.727], [8.139, 7.011, 10.532], [3.962, 8.675, 0.577], [4.824, 1.196, 9.571], [6.4, 6.5, 4.873], [4.964, 3.749, 8.99], [5.039, 2.0, 7.047], [10.561, 5.593, 0.517], [10.626, 0.203, 2.659], [4.208, 6.787, 9.309], [8.309, 4.212, 1.161], [2.847, 6.583, 4.245], [4.851, 8.246, 3.297], [6.364, 3.987, 5.842], [2.524, 1.495, 3.485], [1.178, 5.083, 9.045], [7.179, 7.322, 2.384], [2.556, 0.698, 6.981], [1.964, 7.236, 10.39], [2.69, 3.999, 7.21], [4.554, 0.165, 4.799], [9.608, 8.197, 1.948], [0.075, 3.553, 7.428], [0.429, 9.623, 0.228], [3.858, 6.169, 1.284], [3.366, 2.79, 0.384], [8.841, 1.375, 0.935], [1.285, 7.0, 2.234], [3.571, 9.209, 8.475], [7.598, 9.516, 0.922], [7.431, 1.085, 9.494], [1.719, 2.409, 9.1], [8.657, 3.467, 9.488], [7.427, 1.033, 4.936], [4.415, 0.133, 2.178], [0.962, 9.986, 5.517], [0.383, 7.565, 4.603], [8.745, 3.017, 6.339], [0.891, 5.249, 5.581], [8.925, 9.57, 9.34], [2.61, 7.018, 7.136], [5.131, 2.286, 3.548], [0.887, 1.853, 0.798], [10.226, 2.794, 2.625], [10.435, 1.039, 7.193], [5.197, 7.736, 7.172], [8.726, 5.627, 8.604], [4.303, 5.126, 6.019], [0.835, 9.696, 8.233], [9.02, 6.273, 5.715], [7.515, 3.445, 3.523]], "Si": [[3.556, 7.143, 0.098], [6.214, 8.835, 7.86], [1.505, 3.726, 8.252], [2.203, 1.747, 10.521], [5.517, 5.041, 4.915], [1.72, 7.676, 3.703], [1.084, 0.019, 6.967], [8.675, 7.286, 8.85], [10.327, 2.332, 6.246], [4.139, 1.083, 3.421], [7.542, 10.129, 10.044], [0.608, 5.512, 2.172], [4.829, 2.752, 10.286], [10.358, 6.078, 4.827], [10.558, 9.207, 9.434], [6.267, 7.692, 3.656], [8.174, 8.043, 1.314], [10.234, 1.469, 1.666], [0.746, 6.387, 9.861], [3.774, 7.684, 7.988]]}}, "structure_relaxed_by_dft": {"cubic_cell_side_angstrom": 10.63, "positions_angstrom": {"Al": [[4.151, 10.059, 9.921], [2.546, 5.702, 5.992], [7.365, 2.716, 5.127], [6.029, 0.936, 8.302], [8.807, 5.099, 10.418], [9.002, 4.022, 7.848], [7.699, 7.342, 5.901], [4.184, 0.501, 6.521], [7.776, 2.535, 0.128], [0.422, 9.179, 1.902], [8.942, 4.021, 2.756], [3.434, 5.426, 2.791], [1.164, 0.335, 4.115], [5.934, 3.452, 2.504], [1.278, 2.987, 3.48], [6.388, 10.375, 5.176], [3.751, 9.188, 2.277], [4.503, 3.699, 7.29]], "N": [[0.574, 2.11, 4.899], [6.078, 2.903, 0.756], [1.871, 4.45, 2.591], [2.024, 9.228, 3.064], [6.089, 9.505, 9.403], [7.689, 7.939, 7.618], [10.343, 7.514, 9.137], [5.074, 4.882, 3.333], [9.948, 5.414, 3.28], [5.911, 10.274, 6.945]], "O": [[2.704, 0.253, 10.476], [7.068, 8.729, 4.722], [8.131, 7.009, 10.525], [3.97, 8.671, 0.574], [4.824, 1.196, 9.568], [6.399, 6.493, 4.882], [4.95, 3.75, 8.984], [5.035, 1.999, 7.043], [10.56, 5.595, 0.512], [10.617, 0.193, 2.668], [4.22, 6.779, 9.301], [8.326, 4.194, 1.152], [2.847, 6.58, 4.253], [4.838, 8.241, 3.296], [6.356, 3.984, 5.85], [2.519, 1.49, 3.479], [1.187, 5.08, 9.038], [7.168, 7.308, 2.384], [2.551, 0.696, 6.962], [1.974, 7.233, 10.381], [2.687, 3.983, 7.2], [4.554, 0.168, 4.784], [9.596, 8.19, 1.948], [0.072, 3.543, 7.428], [0.435, 9.623, 0.245], [3.853, 6.163, 1.285], [3.361, 2.793, 0.384], [8.836, 1.371, 0.933], [1.28, 7.009, 2.238], [3.565, 9.199, 8.47], [7.577, 9.512, 0.931], [7.419, 1.091, 9.496], [1.705, 2.399, 9.097], [8.622, 3.473, 9.462], [7.426, 1.037, 4.918], [4.423, 0.137, 2.168], [0.94, 9.97, 5.516], [0.38, 7.559, 4.601], [8.737, 3.02, 6.33], [0.894, 5.235, 5.573], [8.92, 9.554, 9.348], [2.6, 7.005, 7.14], [5.115, 2.303, 3.537], [0.893, 1.844, 0.814], [10.22, 2.789, 2.633], [10.41, 1.03, 7.187], [5.189, 7.73, 7.157], [8.746, 5.636, 8.595], [4.29, 5.116, 6.012], [0.841, 9.705, 8.244], [9.013, 6.247, 5.714], [7.51, 3.452, 3.524]], "Si": [[3.566, 7.138, 0.096], [6.209, 8.832, 7.848], [1.504, 3.721, 8.248], [2.201, 1.744, 10.518], [5.512, 5.039, 4.916], [1.725, 7.678, 3.713], [1.078, 0.017, 6.964], [8.673, 7.299, 8.842], [10.319, 2.329, 6.241], [4.135, 1.087, 3.412], [7.535, 10.13, 10.045], [0.615, 5.509, 2.166], [4.83, 2.751, 10.284], [10.351, 6.066, 4.821], [10.56, 9.204, 9.441], [6.253, 7.675, 3.657], [8.159, 8.038, 1.315], [10.227, 1.459, 1.674], [0.753, 6.388, 9.848], [3.772, 7.675, 7.981]]}}, "run_times": ["melt and quench on the learned potential PET-MAD-S 1.6 (with VASP's single points, to correct its pressure), 6 runs (100 to 105 atoms): 4,700 to 5,050 s each on 4 vCPUs (AMD EPYC).", "r²SCAN+rVV10 relaxation in VASP, 6 runs (100 to 105 atoms): 164 to 371 s each on 16 vCPUs (AMD EPYC, Intel Xeon).", "r²SCAN response to a field in VASP, 4 runs (100 to 105 atoms): 470 to 1,379 s each on 16 vCPUs (AMD EPYC, Intel Xeon).", "r²SCAN+rVV10 force constants in VASP, 4 runs (100 to 105 atoms): 327 to 709 s each on 16 vCPUs (AMD EPYC, Intel Xeon).", "r²SCAN+rVV10 elastic constants in VASP, 6 runs (100 to 105 atoms): 540 to 923 s each on 16 vCPUs (AMD EPYC, Intel Xeon).", "HSE06 levels in VASP, 4 runs (100 to 105 atoms): 92 to 145 s each on 16 vCPUs (AMD EPYC, Intel Xeon).", "r²SCAN optical spectrum in VASP, 4 runs (100 to 105 atoms): 357 to 500 s each on 16 vCPUs (AMD EPYC, Intel Xeon)."]}